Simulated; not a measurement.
{"formula": "Bi4O7", "space_group": "P-1", "property": "surface energy and band edges", "of": {"face": "(1 1 0)", "termination": "Bi, with O at 0.73 Å beneath it as cut"}, "method": {"name": "r²SCAN on a slab, with HSE06 for the band edges that are marked so", "program": "dft", "known_error": "In our tests on ten faces, ionisation energies were on average 0.4 eV off in HSE06 and 0.8 in r²SCAN, and up to 1.1 and 1.7 too low (MgO), and seven faces' affinities 0.3 and 0.4 eV off on average, and up to 0.9 and 1.2; the surface energy is untested."}, "notes": ["The cut parts a slightly buckled plane of atoms, and a face that ends in the whole plane can have very different values.", "The cut breaks 9.2 Bi–O (2.20 to 2.47 Å) bonds per nm², besides 9.2 Bi–O (2.97 to 3.02 Å) contacts, for the two new faces together.", "The slab is bare and stoichiometric. A learned potential (PET-OMat) chose its cut and starting positions, from which r²SCAN relaxed it, with its middle held. A reconstruction may have been missed.", "The values leave out spin–orbit coupling.", "The remaining notes are on the crystal's structure and ground state.", "The gap in r²SCAN is typically 20 to 30% too narrow, by our tests."], "structure": {"cell": {"a": 6.77, "b": 7.01, "c": 7.816, "alpha": 72.7, "beta": 88.79, "gamma": 76.6}, "sites": [["Bi", "1a", 0, 0, 0], ["Bi", "1b", 0, 0, 0.5], ["Bi", "2i", 0.2635, 0.4889, 0.3809], ["Bi", "2i", 0.2737, 0.5203, 0.8749], ["Bi", "2i", 0.4842, 0.0067, 0.7586], ["O", "2i", 0.1115, 0.9113, 0.7733], ["O", "2i", 0.102, 0.6819, 0.535], ["O", "2i", 0.1068, 0.6836, 0.1302], ["O", "2i", 0.2859, 0.0462, 0.4371], ["O", "2i", 0.2842, 0.0677, 0.0237], ["O", "2i", 0.4758, 0.376, 0.6905], ["O", "2i", 0.4739, 0.3386, 0.132]], "relaxed_in": "r²SCAN", "starting_structure": "a measured one from the Crystallography Open Database", "slab": {"atoms": 66, "thickness_A": 15.9, "surface_cell": {"a": 7.82, "b": 8.54, "gamma": 103.1}}}, "values": {"surface_energy_J_per_m2": 0.5, "ionisation_energy_eV": 5.14, "electron_affinity_eV": 3.61, "ionisation_energy_hse06_eV": 5.54, "electron_affinity_hse06_eV": 3.35, "gap_at_face_eV": 1.53, "tensile_surface_stress_averaged_over_directions_N_per_m": 0.1, "outer_atoms_move_out_from_slab_middle_A": {"Bi": -0.13}}, "ground_state": {"method": "r²SCAN", "program": "dft", "energy_above_hull_meV_per_atom": 0, "magnetic_order": "none"}, "notes_on_the_results": {"notes": ["Relaxing forms new Bi–O bonds of 2.09 Å in place of severed ones.", "Another cut of this face gives 0.42 J/m²."]}, "run_times": {"this_property": ["The learned potential PET-OMat, first guess at the structure, which DFT may not use (22 atoms): 10 s on 4 vCPUs (AMD EPYC).", "The learned potential PET-OMat, screening and relaxations of candidate slabs, 4 runs: from 2.2 min (at most 128 atoms, 1 face) to 8.1 min (at most 128 atoms, 15 faces) on 16 vCPUs, summing to 19 min.", "r²SCAN relaxation in a fixed cell, 12 runs (cell with vacuum): from 2.3 min (66 atoms, 6 k-points, 7 steps) to 33 min (88 atoms, 6 k-points, 23 steps) on 16 vCPUs, summing to 2.1 h.", "r²SCAN single point, 26 runs: from 7 s (22 atoms, 45 k-points) to 22 min (66 atoms, 64 k-points, cell with vacuum) on 16 vCPUs, summing to 76 min.", "r²SCAN single point, 3 runs: from 12 s (22 atoms, 36 k-points) to 86 s (44 atoms, 4 k-points, cell with vacuum) on 4 vCPUs, summing to 2.1 min.", "r²SCAN single point (132 atoms, 32 k-points, cell with vacuum): 20 min on 32 vCPUs (AMD EPYC).", "r²SCAN single point with band energies, 5 runs (66 atoms, bands at 20 k-points, cell with vacuum): from 2.0 min (9 k-points) to 25 min (64 k-points) on 16 vCPUs, summing to 40 min.", "r²SCAN single point with band energies, 2 runs (22 atoms, bands at 1 k-point): 16 s (3×3×3 k-mesh) and 22 s (36 k-points) on 4 vCPUs (AMD EPYC).", "HSE06 single point with band energies (22 atoms, 36 k-points, bands at 5 k-points): 4.7 min on 16 vCPUs (Intel Xeon).", "HSE06 single point, 4 runs (44 atoms, cell with vacuum): from 8.4 min to 13 min (both of those: 4 k-points) on 16 vCPUs (AMD EPYC), summing to 46 min.", "Together these used 93 vCPU-hours.", "These runs were for 7 cuts of its faces together."]}}